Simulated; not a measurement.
{"material": "amorphous Si₇₈Al₈La₈Ti₆ oxide", "family": "silicate, aluminate and oxynitride glasses", "design": {"Al": 8, "Mg": 0, "Sr": 0, "La": 8, "Y": 0, "Sc": 0, "Ta": 0, "Ti": 6, "nitrogen": 0}, "nominal_atomic_percent": {"Si": 26.71, "Al": 2.74, "La": 2.74, "Ti": 2.06, "O": 65.75}, "method": "A learned potential (a NEP fitted to r²SCAN) cooled 16 melts of about 400 atoms from 3956 K at 7 K/ps in LAMMPS. Anions were kept from pairing in the melts, and any percentage of N in the name is of the anions. The densities and neighbours are the potential's, at 300 K, over the 16 that stayed amorphous. The mean coordination counts the anions around a cation, which lie within 2.4 Å of Al, 3.2 Å of La, 2.1 Å of Si and 2.55 Å of Ti. The neighbours are counted in the same way. The rest are means over small cells, which the potential quenched faster. r²SCAN in the DFT code relaxed the atoms without spin, in a cell whose volume the potential had set, and HSE06 was run on the result. A gap lies between a cell's highest filled and lowest empty levels at Γ, so tail and defect states count. The formation energy is from the elements' crystals and O₂ and N₂ molecules, with no correction. The quench is many orders of magnitude faster than any real melt's, and the glass has no hydrogen or pores, so a deposited film may be denser or lighter. This composition may crystallise or unmix when it is really melted.", "check_against_measurements": {"summary": "This method's density was compared with 56 measurements on bulk silicate, aluminate and oxynitride glasses, of which 23 were new after the potential's last refit. It was 4% low on average and 11% low at worst, in the only glass with Ta, and a change between two glasses was off by 3.7% (root mean square). Only one glass had Ti, and every one with nitrogen also had Mg, Sr, Sc, Y or La. The number density is the same quantity over the known mean mass, so it has the same errors. No deposited film was compared, and nor was any gap, formation energy or coordination number.", "properties": {"density": {"bar": "met", "least_change_taken_as_resolved": "8%"}, "number density": {"bar": "met", "least_change_taken_as_resolved": "8%"}}}, "density_g_per_cm3": {"mean": 2.591, "standard_error": 0.016}, "atoms_per_nm3": {"mean": 66.223, "standard_error": 0.4}, "mean_coordination": {"mean": 4.227, "standard_error": 0.009}, "formation_energy_ev_per_atom": {"mean": -3.011, "standard_error": 0.005}, "r2scan_gap_ev": {"mean": 3.659, "standard_error": 0.163}, "hse06_gap_ev": {"mean": 4.984, "standard_error": 0.177}, "each_glass_density_g_per_cm3": [2.548, 2.58, 2.56, 2.595, 2.652, 2.595, 2.493, 2.517, 2.724, 2.653, 2.567, 2.636, 2.636, 2.509, 2.554, 2.633], "neighbours": {"Al": {"O": {"number": 4.068, "distance_angstrom": 1.772}}, "La": {"O": {"number": 6.415, "distance_angstrom": 2.573}}, "Si": {"O": {"number": 4.001, "distance_angstrom": 1.626}}, "Ti": {"O": {"number": 4.458, "distance_angstrom": 1.887}}}, "small_cells": {"asked": 6, "relaxed": 6, "with_hse06": 6, "whose_relaxation_ended_early": 0, "with_crystalline_order": 0}, "run_times": ["a learned potential's quench at 7 K/ps in LAMMPS, 4 melts to a run, 4 runs (400 atoms): 2,327 to 3,597 s each on 4 vCPUs (AMD EPYC).", "a learned potential's quench of 6 small cells in LAMMPS (79 atoms): 235 s on 4 vCPUs (AMD EPYC).", "r²SCAN relaxation, 6 runs (79 to 81 atoms): 39 to 196 s each on 16 vCPUs (AMD EPYC, Intel Xeon).", "r²SCAN single point, 6 runs (79 to 81 atoms): 7 to 14 s each on 16 vCPUs (AMD EPYC, Intel Xeon).", "HSE06 single point, 6 runs (79 to 81 atoms): 17 to 34 s each on 16 vCPUs (Intel Xeon)."]}